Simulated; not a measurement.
{"formula": "LiGdF4", "space_group": "I4_1/a", "property": "relaxed structure and ground state", "method": {"name": "rev-vdW-DF2", "program": "VASP 6.6.1", "in_general": "The crystal is relaxed with density functional theory in VASP, a plane-wave PAW code, using rev-vdW-DF2, a nonlocal van der Waals functional, with spin. DFT starts from a learned potential's guess (PET-MAD or PET-OMat) where that lies near the starting structure, and from the starting structure too where the guess goes far. A few collinear magnetic orders are tried wherever a moment survives, and the relaxation keeps the starting symmetry unless such an order lowers it. All this is at 0 K, for perfectly ordered crystals, without zero-point energy, spin–orbit coupling or a Hubbard U. VASP gives the energies, forces and stresses, and our own optimiser moves the atoms and the cell, with the stress corrected for the finite cutoff."}, "caution": "Some of these results are doubtful; see the notes after them.", "structure": {"origin_choice": 2, "cell": {"a": 5.235, "c": 10.991}, "sites": [["Li", "4a", 0, 0.25, 0.125], ["Gd", "4b", 0, 0.25, 0.625], ["F", "16f", 0.1615, 0.0284, 0.7944]], "relaxed_in": "rev-vdW-DF2", "starting_structure": "a calculated one, made by putting other elements into a structure from the Materials Project or the Crystallography Open Database and relaxing it with the learned potential PET-OMat", "before_relaxation": {"space_group": "I4_1/a", "origin_choice": 2, "cell": {"a": 5.285, "c": 11.048}, "sites": [["Li", "4a", 0, 0.25, 0.125], ["Gd", "4b", 0, 0.25, 0.625], ["F", "16f", 0.1624, 0.0298, 0.7948]]}}, "values": {"volume_Å3_per_atom": 12.55, "density_g_per_cm3": 5.3, "formation_energy_eV_per_atom": -3.844, "band_gap_eV": 4.69, "least_direct_gap_eV": 5.02, "magnetic_order": "ferromagnetic", "net_spin_moment_μB_per_formula_unit": 7.0, "largest_atomic_spin_moment_μB": 6.83}, "notes_on_the_results": {"notes": ["Relaxed LiGdF₄: space group I4_1/a, 12 atoms in the primitive cell, 12.55 Å³ per atom, 5.30 g/cm³", "Neighbours: Li has 4 F at 1.90 Å [LiF₄ tetrahedron, angles 102 to 125°]. Gd has 8 F (4 at 2.30 and 4 at 2.35 Å) [GdF₈ triangular dodecahedron]. F has 1 Li at 1.90 Å and 2 Gd at 2.30 and 2.35 Å. The shortest Li–Gd distance is 3.70 Å, Li–Li 3.79 Å and Gd–Gd 3.79 Å.", "Formation energy: −3.844 eV per atom, from bcc Li (space group Im-3m), hcp Gd (space group P6_3/mmc, antiferromagnetic in rev-vdW-DF2, unlike the real metal) and F₂ molecules.", "Magnetism: undecided, since the lowest states are too close to rank with confidence. One has opposed spins and no net moment, and the results here are for another, which is ferromagnetic, with a net moment of 7.00 μB per formula unit (μ₀M = 1.083 T). The moments within atomic spheres, whose radii are about 0.4 of each atom's shortest bond and so grow with it, are Gd 6.83 μB.", "No state is clearly lower than this one, of those found from six collinear starts. On the structure relaxed from parallel spins, rougher runs with fewer k-points give the states these energies in meV per Gd, by the share of Gd–Gd pairs that are opposed: half at 3.79 Å and all at 5.23 Å, −8.5; 3/4 at 3.79 Å and half at 5.23 Å, −4.9; 1/4 at 3.79 Å and half at 5.23 Å, −4.6; all at 3.79 Å and none at 5.23 Å, −0.6; parallel, 0. With the full k-points, and relaxed only where that promised a gain, the best other state lies 0.5 meV per Gd lower. That is within these runs' error, and here parallel spins are shown. The list leaves out further states, from −0.4 up.", "Band gap (rev-vdW-DF2): 4.69 eV, from the top of the valence bands at a point near k = (0.22, 0.21, 0.94) in the majority spin to the bottom of the conduction bands at a point near k = (0.45, 0.17, 0) in the other. The least direct gap within one spin is 5.02 eV, at the zone-boundary point k = (0, 0, 1). Here k is in the reciprocal axes of the conventional cell."]}, "run_times": {"this_calculation": ["VASP, rev-vdW-DF2 single point, 5 runs (12 atoms, spin-polarised): from 41 s (32 k-points, light settings) to 2.2 min (128 k-points) on 16 vCPUs, summing to 5.8 min.", "VASP, rev-vdW-DF2 single point, 6 runs (24 atoms, spin-polarised): from 83 s (16 k-points, light settings) to 11 min (60 k-points) on 32 vCPUs, summing to 34 min.", "The learned potential PET-OMat, finite-difference Hessian to precondition DFT's relaxation (12 atoms): 10 s on 4 vCPUs (AMD EPYC).", "VASP, rev-vdW-DF2 relaxation (12 atoms, 32 k-points, spin-polarised, 3 steps): 2.9 min on 16 vCPUs (Intel Xeon).", "VASP, rev-vdW-DF2 single point with band energies (12 atoms, 128 k-points, bands at 110 k-points, spin-polarised): 5.6 min on 16 vCPUs (AMD EPYC).", "Together these used 22 vCPU-hours."]}}